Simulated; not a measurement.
{"formula": "BaHf(BO3)2", "space_group": "R-3c", "property": "point defect", "of": {"defect": "Ba on Hf's site"}, "method": {"name": "r²SCAN supercell at one k-point, searched from several starting structures in PBEsol, corrected for its size, and set against HSE06's band edges", "program": "VASP 6.6.1, with our DFT code for the band edges and the permittivity, and pydefect 0.10.1 for the correction", "known_error": "This sort of defect wasn't checked systematically, but donors' levels deeper than 0.1 eV were 0.4 eV from measured ones on average, and anion vacancies' 0.6 eV; formation energies were 0.5 eV off for Schottky and Frenkel pairs, nearly all in halides, and a like calculation of neutral oxygen vacancies was 0.8 eV off."}, "notes": ["Charges from +2 to −2 were calculated, in a supercell of 80 atoms whose images lie 10.3 Å apart. There, at one mean-value k-point, away from Γ, VASP relaxed 20 defect structures with PBEsol, and then, with r²SCAN, the best at each charge that the defect held. A relaxation stops, often at its first step in the second functional, once it is predicted to gain under 4 meV more in the first or 8 meV in the second, and that gain is counted. One that runs out of steps may have up to 50 meV left. The size correction (after Kumagai and Oba) uses a static permittivity of 11.3 to 12.9 by axis.", "The band edges are HSE06's, by our DFT code, 6.6 eV apart. Aligned by the mean electrostatic potential, HSE06's valence-band top lies 0.81 eV below r²SCAN's, and its conduction-band bottom 0.39 eV above r²SCAN's, whose gap is 5.40 eV with the supercell's settings. These values leave out spin–orbit coupling, which narrows the ground state's gap by 0.02 eV. Unless it is said below, a deep level stays put while those edges move, so its depth changes by that edge's shift.", "Only the nearest neighbours are listed, so longer bonds may be left out.", "The remaining notes are on the crystal's structure and ground state.", "The gap in r²SCAN is typically 20 to 30% too narrow, by our tests."], "caution": "Some of these results are doubtful; see the notes after them.", "structure": {"cell": {"a": 5.155, "c": 33.952}, "sites": [["Ba", "6a", 0, 0, 0.25], ["Hf", "6b", 0, 0, 0], ["B", "12c", 0, 0, 0.1312], ["O", "36f", 0.0334, 0.4593, 0.2971]], "relaxed_in": "r²SCAN", "starting_structure": "a measured one from the Crystallography Open Database"}, "values": {"stable_charges": null, "transition_levels": null}, "ground_state": {"method": "r²SCAN", "program": "our DFT code", "energy_above_hull_meV_per_atom": 0, "magnetic_order": "none"}, "notes_on_the_results": {"notes": ["The defect's levels aren't settled, since at a charge of +2 and +1 a run didn't finish or didn't settle.", "The study goes on without counting those runs of the defect, so none of the numbers below is settled. As the Fermi level rises through the gap, the defect's charge goes from 0 to −1, then −2. (0/−1) isn't settled: at a charge of 0, a further hole may well be held like the one before it, but this method can't show by how much. (−1/−2) lies 2.14 eV above the valence-band top and 4.45 eV below the conduction-band bottom: its hole traps itself on a pair of O that were 2.38 Å apart. That comes from the closed shell's own orbital, counted from the band edge, which avoids the self-interaction that spreads such a carrier. This level moves with that edge, so HSE06's shift is no part of its depth. It isn't known whether the defect can turn positive.", "At a charge of −2, it has 6 O at 2.55 to 2.59 Å, where Hf had 6 O at 2.07 Å, and 4 O atoms have moved 0.6 to 0.8 Å away from the defect's site. At a charge of −1 the defect has the trapped hole. It is shared by two O, which close from 2.38 to 2.19 Å and hold 62% and 25% of its orbital.", "Formation energy, not settled: 1.65 eV with the Fermi level in mid-gap (5.91 eV or less at the valence-band top and −4.94 eV at the conduction-band bottom), under the conditions of growth that favour the defect most, with chemical potentials, counted from the elements at 0 K, of −5.51 eV for Ba and −9.56 eV for Hf, in equilibrium with O₂ gas at 1000 K and 1 bar, solid BaB₂O₄ from our own calculations and solid Ba₇Hf(BO₃)₆ (structure by analogy). Under the conditions that favour it least, it costs 4.52 eV more. Where the energy is below zero, the defect would form until it had moved the Fermi level.", "At a charge of −1 the defect can capture an electron from the conduction-band bottom, which frees 4.45 eV. Its luminescence isn't settled, since its levels aren't, so these numbers are only for information. The atoms then move, by 12.6 amu^½ Å in mass-weighted distance, and give 1.35 eV to phonons, so the emission peaks at 3.10 eV. Of that relaxation, 0.47 eV is the correction for the cell's size, mostly for the ions' polarisation beyond it. The motion and its forces are only those within the cell. By the forces that set off that motion, the phonons' mean energy is 85 meV, and so the Huang–Rhys factor is 16. That makes the band 0.80 eV wide at half its height in the cold, and 0.83 eV at 300 K. The two states' parabolas cross 1.8 eV up, which is the classical barrier to capture without light. Any error in HSE06's gap passes into these energies.", "At a charge of +2 and +1 at least one starting structure didn't settle, or rearranged the whole cell, and is left out.", "These further numbers aren't settled. A state at a charge of 0 isn't counted, since this method can't put a further, loosely held hole on the same footing as the trapped first one. If it is counted, then by r²SCAN's own states, at +2, +1, 0, −1 and −2, without the trapped one, (0/−1) lies 1.27 eV above the valence-band top.", "The remaining notes are on the crystal's structure and ground state.", "The crystal's relaxation began in space group R3c with 20 atoms in the primitive cell, and ended within 0.03 Å of the higher symmetry of space group R-3c."]}, "run_times": {"this_property": ["Our DFT code, r²SCAN single point, 2 runs (20 atoms): 16 s (49 k-points) and 29 s (196 k-points) on 4 vCPUs (Intel Xeon).", "Our DFT code, HSE06 single point with band energies (20 atoms, 25 k-points, bands at 1 k-point): 49 s on 16 vCPUs (AMD EPYC).", "Our DFT code, r²SCAN single point with band energies (20 atoms, 100 k-points, bands at 4 k-points): 16 s on 4 vCPUs (AMD EPYC).", "Our DFT code, r²SCAN DFPT Γ-point phonons, permittivity and Born charges with their ground state (20 atoms, 49 k-points, further k-points of its own for the field's response): 3.3 min on 4 vCPUs (Intel Xeon 6975P-C).", "pydefect, finite-size charge corrections, 29 runs: 2 to 6 s each on 4 vCPUs, summing to 91 s.", "Its runs, timed or not, include those on the perfect crystal, and any on an element, but not those behind its hull of competing phases."]}}